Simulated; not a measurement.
{"formula": "Zr2Mn3Fe", "space_group": "C2", "property": "electric field gradients and quadrupole couplings", "method": {"name": "r²SCAN", "program": "dft", "known_error": "In our tests on 74 crystals, none a known magnet or with a U, 83 quadrupole couplings lay typically 10% from the measured ones, but small ones can be far off, and in four salts with nearly degenerate d orbitals Fe's Mössbauer splittings were mostly 1.6 to 3 times too large."}, "notes": ["The gradients are for atoms at rest. Vzz is the tensor's principal value of largest size. A coupling is the size of eQVzz/h, for the isotope's tabulated quadrupole moment Q (Stone, IAEA, INDC(NDS)-0833, 2021). A site's number counts its element's sites in the structure's order.", "The gradients are those of the magnetic state, whose order, uneven filling of the orbitals or slight distortion can give a site a gradient or an asymmetry that the structure's symmetry forbids. Where it makes a site's atoms differ, the largest is given. An NQR line leaves out the hyperfine field of that order, which would split it.", "The remaining notes are on the crystal's structure and ground state.", "r²SCAN puts the magnetic metals Cr, Fe and Co too low in energy beside many of their compounds, so one that has been made can seem unstable, most of all where that element is among its competing phases.", "r²SCAN can give a metal moments that are too large, or that the real one lacks, and can choose the wrong order.", "r²SCAN's large moments on Mn made several metals' volumes over 5% too large in our tests."], "caution": "Some of these results are doubtful; see the notes after them.", "values": {"sites": {"Zr": {"Vzz_1e21_V_per_m2": -2.25, "asymmetry": 0.97, "isotope": "91Zr", "quadrupole_coupling_size_MHz": 9.56, "highest_NQR_line_MHz": 2.54}, "Mn1": {"Vzz_1e21_V_per_m2": -1.81, "asymmetry": 0.47, "Vzz_axis": "at 39° to its shortest bond (to Mn)", "isotope": "55Mn", "quadrupole_coupling_size_MHz": 14.5, "highest_NQR_line_MHz": 4.17}, "Mn2": {"Vzz_1e21_V_per_m2": -1.61, "asymmetry": 0.52, "Vzz_axis": "at 34° to its shortest bond (to Mn)", "isotope": "55Mn", "quadrupole_coupling_size_MHz": 12.8, "highest_NQR_line_MHz": 3.68}, "Fe": {"Vzz_1e21_V_per_m2": -2.31, "asymmetry": 0.04}}}, "structure": {"cell": {"a": 8.918, "b": 5.068, "c": 5.146, "beta": 124.9}, "sites": [["Zr", "4c", 0.1272, 0, 0.8762], ["Mn", "2a", 0, 0.4843, 0], ["Mn", "4c", 0.2473, 0.7112, 0.496], ["Fe", "2b", 0, 0.4713, 0.5]], "relaxed_in": "r²SCAN", "starting_structure": "a calculated one from the Alexandria database"}, "ground_state": {"method": "r²SCAN", "program": "dft", "energy_above_hull_meV_per_atom": 74, "magnetic_order": "antiferromagnetic"}, "notes_on_the_results": {"notes": ["By Löwdin's projections, Mn1's d orbitals hold 5.73 electrons, and dxy + dx²−y² − (dxz + dyz)/2 − dz² is −0.05, with z along the axis of Vzz; Mn2's d orbitals hold 5.68 electrons, and dxy + dx²−y² − (dxz + dyz)/2 − dz² is −0.05, with z along the axis of Vzz. These counts move charge from anions to cations, so they compare only between sites with like neighbours, and to about 0.03 electron. A positive imbalance makes Vzz more positive, but uneven p orbitals, which aren't counted, often outweigh it.", "At Zr and Fe, a coarser mesh of k-points may change the gradient by up to a quarter, or by 0.04 × 10²¹ V/m² where it is small.", "Where the asymmetry is near 1, Vzz's sign and axis say little.", "The remaining notes are on the crystal's structure and ground state.", "The crystal's relaxation began in space group R-3m with 6 atoms in the primitive cell, and didn't keep that symmetry.", "Against the structure on which the magnetic orders were first compared, the lowest one's relaxation strains the crystal by up to 2.9% and shifts atoms by up to 0.11 Å."]}, "run_times": {"this_property": ["r²SCAN single point with electric field gradients, 2 runs (12 atoms, spin-polarised): 58 s (480 k-points) and 2.0 min (972 k-points) on 16 vCPUs (AMD EPYC).", "r²SCAN single point (12 atoms, 512 k-points, spin-polarised): 85 s on 16 vCPUs (AMD EPYC).", "Together these used 70 vCPU-minutes."]}}